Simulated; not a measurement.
{"formula": "PrMnGeO5", "space_group": "P-1", "property": "magnetic ground state among collinear orders", "method": {"name": "r²SCAN+U (U = 1.7 eV on Mn)", "program": "our DFT code", "known_error": "On oxides and halides with a U in our tests, it told rightly whether a magnet has a net moment or is an antiferromagnet in 158 of 184, missed measured ordered moments by 0.3 μB on average, and gave an order to 10 of 11 that really have none. Its competing phases and elements may have used one too. Put on one zero, their energies agreed within 0.13 meV per atom in nine of ten, but about one magnetic run in fifty ended in another state."}, "notes": ["The moments are spins alone, and a site's is that within a sphere whose radius is about 0.4 of its atom's shortest bond.", "A label such as Mn1 counts that element's sites, in the structure's order.", "Pr is calculated as trivalent, with its 4f electrons held in the core, so their moment and levels are left out. Its PAW file is pslibrary's, regenerated with an added f projector that was set by agreement with VASP.", "Pr's filled 4f level can really lie above the anions' bands, and narrow the gap greatly.", "In our tests on oxides, the gap in r²SCAN with a U missed measured ones by 0.5 eV on average, and was about as often too wide as too narrow."], "caution": "Some of these results are doubtful; see the notes after them.", "structure": {"cell": {"a": 5.68, "b": 5.749, "c": 6.968, "alpha": 106.29, "beta": 99.29, "gamma": 107.34}, "sites": [["Pr", "2i", 0.3498, 0.6898, 0.2202], ["Mn", "1a", 0, 0, 0], ["Mn", "1b", 0, 0, 0.5], ["Ge", "2i", 0.3033, 0.662, 0.7333], ["O", "2i", 0.0632, 0.6709, 0.8655], ["O", "2i", 0.0624, 0.9151, 0.238], ["O", "2i", 0.2675, 0.3497, 0.577], ["O", "2i", 0.3241, 0.8662, 0.5891], ["O", "2i", 0.4234, 0.258, 0.0621]], "relaxed_in": "r²SCAN+U (U = 1.7 eV on Mn)", "starting_structure": "a calculated one from the Materials Project"}, "values": {"magnetic_order_without_4f_moments": "antiferromagnetic", "kind_of_order_is_decided_in_this_method": true, "net_moment_without_4f_moments_μB_per_formula_unit": 0.0, "site_moments_without_4f_moments_μB": {"Mn1": [3.31, -3.31], "Mn2": [3.3, -3.3], "O4": [0.04, -0.04]}, "list_of_orders": [{"order": "the ground state's order (spins opposed in none of the Mn1–Mn2 pairs at 3.48 Å, all of the Mn1–Mn1 pairs at 5.68 Å and none at 5.75 Å)", "energy_meV_per_magnetic_atom": -1.1}, {"order": "spins opposed in none of the Mn1–Mn2 pairs at 3.48 Å, all of the Mn1–Mn1 pairs at 5.68 Å and all at 5.75 Å", "energy_meV_per_magnetic_atom": -0.1}, {"order": "parallel spins", "energy_meV_per_magnetic_atom": 0}, {"order": "spins opposed in all of the Mn1–Mn2 pairs at 3.48 Å, all of the Mn1–Mn1 pairs at 5.68 Å and all at 5.75 Å", "energy_meV_per_magnetic_atom": 5.2}]}, "ground_state": {"method": "r²SCAN+U", "program": "our DFT code", "energy_above_hull_meV_per_atom": 0}, "notes_on_the_results": {"notes": ["By their coarse meshes of k-points, the list's energies can be several meV off.", "Spins are parallel out to 3.48 Å, and opposed in all of the Mn1–Mn1 pairs at 5.68 Å and in all of the Mn2–Mn2 pairs at 5.68 Å. The spins form alternating (100) layers, 5.2 Å apart.", "This is the lowest state found from 12 collinear starts. The list's distances and energies, per Mn, are from rougher runs with fewer k-points, on the structure relaxed from parallel spins. With the full k-points, and relaxed only where that promised a gain, this state lies 1.1 meV per Mn below parallel spins. Relaxing this order promised next to no gain, so its structure is the one to which the parallel start relaxed. The list leaves out further states, from +0.8 up.", "The electrons with a U may settle in several states, and this is the lowest that a search found in this cell."]}}